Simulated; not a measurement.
{"formula": "PrCuPb", "space_group": "P6_3/mmc", "property": "Seebeck coefficient against doping and temperature", "of": {"carriers": "electrons"}, "method": {"name": "Boltzmann equation at a constant relaxation time, on r²SCAN's bands with spin–orbit coupling", "program": "VASP 6.6.1 and BoltzTraP2 26.3.1", "known_error": "In our tests on six undoped semimetals at 300 K, it had the wrong sign in four, and missed the measured coefficients by 9 to 177 μV/K. In later tests with our DFT code on ScAs and WSi₂, whose bands overlap by over 1 eV, it had the right signs, and missed their small coefficients by up to 7 μV/K. Our only test on a doped crystal whose bands overlap by over 0.1 eV in r²SCAN was Cu₃SbSe₄, which is really a semiconductor, and there it missed measured coefficients by up to 340 μV/K."}, "notes": ["The bands are VASP's, with its own PAW files, since our DFT code can't give spin–orbit coupling with the PAW files that we made to hold 4f in the core. So their gap without the coupling can differ from the ground state's.", "Each mass is that of one parabolic band with as many electrons and the same conductivity or Seebeck coefficient. Those are of the electrons alone, and count the undoped crystal's own among them.", "The values without an axis are for grains of all orientations side by side.", "While one sign of carrier conducts, the coefficient depends on how the relaxation time changes with energy, and not on its length. The second set of values has scattering in proportion to the density of states, which in doped crystals missed measurements by more, nearly always falling short, and sometimes had the wrong sign. Among undoped semimetals it had the measured sign in CoSi, NbP, NbAs, TaAs and ScAs, but on r²SCAN's bands not in Fe₂VAl.", "Doping only moves the Fermi level in the static crystal's bands, which is crude at 10²¹ per cm³. Phonon drag and polarons are left out, and whether the crystal can be so doped or so heated isn't calculated.", "The remaining notes are on the crystal's structure and ground state.", "A real form can lie above another if it is made at high pressure or temperature. DFT can also misrank two forms, as r²SCAN puts rutile above anatase, and hcp Co above bcc.", "Pr is calculated as trivalent, with its 4f electrons held in the core, so their moment and levels are left out. Its PAW file is pslibrary's, regenerated with an added f projector that was set by agreement with VASP.", "The ground state's values with spin–orbit coupling are our DFT code's without it, plus the changes that VASP finds in r²SCAN, since our DFT code can't add it with our PAW files that hold 4f electrons in the core."], "caution": "Some of these results are doubtful; see the notes after them.", "structure": {"cell": {"a": 4.617, "c": 8.095}, "sites": [["Pr", "2a", 0, 0, 0], ["Cu", "2c", "1/3", "2/3", 0.25], ["Pb", "2d", "1/3", "2/3", 0.75]], "relaxed_in": "r²SCAN", "starting_structure": "a calculated one from the Materials Project"}, "values": {"net_doping_per_cm3": [1e+18, 1e+19, 1e+20, 1e+21], "seebeck_coefficient_microvolt_per_K": {"300 K": [-7, -7, -8, -12], "600 K": [-16, -16, -16, -20], "900 K": [-22, -22, -23, -28]}, "seebeck_coefficient_with_scattering_by_density_of_states_microvolt_per_K": {"300 K": [16, 16, 16, 4], "600 K": [20, 20, 20, 22], "900 K": [21, 21, 22, 28]}, "seebeck_coefficient_by_axis_microvolt_per_K": {"a": {"300 K": [-9, -9, -10, -12], "600 K": [-19, -19, -19, -19], "900 K": [-24, -24, -24, -24]}, "c": {"300 K": [5, 5, 5, -11], "600 K": [-1, -1, -3, -27], "900 K": [-14, -14, -17, -45]}}, "conductivity_over_relaxation_time_1e18_per_ohm_m_s": {"300 K": [120, 120, 120, 130], "600 K": [120, 120, 120, 130], "900 K": [120, 120, 120, 130]}, "conductivity_over_relaxation_time_by_axis_1e18_per_ohm_m_s": {"a": {"300 K": [150, 150, 150, 170], "600 K": [150, 150, 150, 170], "900 K": [150, 150, 150, 160]}, "c": {"300 K": [58, 58, 57, 57], "600 K": [60, 60, 60, 63], "900 K": [66, 66, 66, 71]}}, "undoped_seebeck_coefficient_microvolt_per_K": {"300 K": -7, "600 K": -16, "900 K": -22}, "undoped_seebeck_coefficient_with_scattering_by_density_of_states_microvolt_per_K": {"300 K": 16, "600 K": 20, "900 K": 21}, "undoped_seebeck_coefficient_by_axis_microvolt_per_K": {"a": {"300 K": -9, "600 K": -19, "900 K": -24}, "c": {"300 K": 5, "600 K": -1, "900 K": -14}}, "undoped_conductivity_over_relaxation_time_1e18_per_ohm_m_s": {"300 K": 120, "600 K": 120, "900 K": 120}, "undoped_conductivity_over_relaxation_time_by_axis_1e18_per_ohm_m_s": {"a": {"300 K": 150, "600 K": 150, "900 K": 150}, "c": {"300 K": 58, "600 K": 60, "900 K": 66}}, "undoped_carriers_of_each_sign_per_cm3": {"300 K": 8.2e+20, "600 K": 8.8e+20, "900 K": 1e+21}, "fermi_level_above_the_conduction_band_bottom_eV": {"300 K": [0.3, 0.3, 0.31, 0.38], "600 K": [0.29, 0.29, 0.3, 0.37], "900 K": [0.27, 0.27, 0.28, 0.35]}, "conductivity_mass_in_electron_masses": {"300 K": [0.32, 0.32, 0.33, 0.42], "600 K": [0.35, 0.35, 0.36, 0.47], "900 K": [0.42, 0.42, 0.43, 0.53]}, "seebeck_mass_in_electron_masses": {"300 K": [0.85, 0.85, 0.87, 0.97], "600 K": [0.91, 0.91, 0.92, 1.0], "900 K": [1.0, 1.0, 1.0, 1.1]}, "highest_power_factor_over_relaxation_time_1e10_W_per_m_K2_s": {"300 K": 1.9, "600 K": 5.4, "900 K": 10}, "doping_at_that_power_factor_per_cm3": {"300 K": 1e+21, "600 K": 1e+21, "900 K": 1e+21}, "seebeck_coefficient_at_that_power_factor_microvolt_per_K": {"300 K": -12, "600 K": -20, "900 K": -28}, "overlap_of_these_bands_eV": 1.25}, "ground_state": {"method": "r²SCAN", "program": "our DFT code", "energy_above_hull_meV_per_atom": 46, "magnetic_order_without_4f_moments": "none"}, "notes_on_the_results": {"notes": ["The undoped crystal's own electrons and holes change the coefficient by 10 μV/K or more up to 10²¹ per cm³ at 300 K, up to 10²¹ at 600 K and up to 10²¹ at 900 K, and the second set's often at heavier doping and lower temperature too. Those values hang on the overlap, and on giving electrons and holes the same relaxation time. r²SCAN can close a real gap. In our DFT code and without spin–orbit coupling, HSE06 gives these bands no gap.", "The bands have an overlap of 1.25 eV, against an overlap of 1.21 eV without spin–orbit coupling. A narrow gap or an overlap can change much with the method, and these results with it. The 4f electrons of Pr are held in the core. That leaves out their moments, which would scatter the carriers, and their levels, which may lie in the gap and trap them.", "Within 0.3 eV of their bottom, the conduction bands have minima at M (3 valleys). Valleys with a barrier of under 15 meV between them count as one.", "BoltzTraP2 interpolated the bands from 673 k-points that symmetry leaves distinct, and misses further points in and around the overlap by about 3 meV.", "If the real crystal has a gap, even HSE06 may leave it too narrow or closed, since the structure was relaxed without one, which can move the bonds that set it.", "The undoped values hang on the overlap, and the coefficient above all on the assumption that electrons and holes have the same relaxation time. At 300, 600 and 900 K the two sets disagree even in its sign, so the bands alone don't settle it.", "The highest power factor is sought among the dopings of 10¹⁷ to 10²¹ per cm³ that give the coefficient the carriers' own sign, and leave the Fermi level within 0.5 eV of the overlap. At 300, 600 and 900 K it is still rising at one of those limits. At 300, 600 and 900 K its coefficient is under 100 μV/K in size, so the carriers' own conduction of heat would leave a poor thermoelectric.", "The remaining notes are on the crystal's structure and ground state.", "The crystal lies 46 meV per atom above another structure of this formula, one from Alexandria in space group F-43m."]}, "run_times": {"this_property": ["VASP, r²SCAN single point, 2 runs (6 atoms): 60 s (48 k-points, light settings) and 3.1 min (405 k-points) on 4 vCPUs (AMD EPYC).", "VASP, r²SCAN single point with band energies (6 atoms, 405 k-points, bands at 90 k-points): 2.3 min on 16 vCPUs (AMD EPYC).", "VASP, r²SCAN+SOC single point with band energies, 4 runs (6 atoms, 405 k-points): from 14 min (bands at 30 k-points) to 34 min (bands at 182 k-points) on 16 vCPUs, summing to 1.8 h.", "BoltzTraP2, band interpolation and Boltzmann transport (6 atoms, 24 bands, 673 irreducible k-points): 45 s on 4 vCPUs (Intel Xeon).", "BoltzTraP2, band interpolation and search for valleys (6 atoms, 24 bands, 673 irreducible k-points): 28 s on 4 vCPUs (Intel Xeon).", "Together these used 29 vCPU-hours."]}}